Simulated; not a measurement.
{"formula": "LaCuF6", "space_group": "R-3", "property": "electric field gradients and quadrupole couplings", "method": {"name": "r²SCAN", "program": "dft", "known_error": "In our tests on 74 crystals, none a known magnet or with a U, 83 quadrupole couplings lay typically 10% from the measured ones, but small ones can be far off, and in four salts with nearly degenerate d orbitals Fe's Mössbauer splittings were mostly 1.6 to 3 times too large."}, "notes": ["The gradients are for atoms at rest. Vzz is the tensor's principal value of largest size. A coupling is the size of eQVzz/h, for the isotope's tabulated quadrupole moment Q (Stone, IAEA, INDC(NDS)-0833, 2021).", "The gradients are those of the magnetic state, whose order, uneven filling of the orbitals or slight distortion can give a site a gradient or an asymmetry that the structure's symmetry forbids. Where it makes a site's atoms differ, the largest is given. An NQR line leaves out the hyperfine field of that order, which would split it.", "The remaining notes are on the crystal's structure and ground state.", "r²SCAN can choose the wrong magnetic order, or give one to a crystal that really has none."], "caution": "The crystal's structure or ground state is in some doubt; see the notes after the results.", "structure": {"cell": {"a": 5.213, "c": 14.712}, "sites": [["La", "3a", 0, 0, 0], ["Cu", "3b", 0, 0, 0.5], ["F", "18f", -0.021, 0.2811, 0.5752]], "relaxed_in": "r²SCAN", "starting_structure": "a calculated one from the Alexandria database"}, "values": {"sites": {"La": {"Vzz_1e21_V_per_m2": -0.34, "asymmetry": 0.0, "isotope": "139La", "quadrupole_coupling_size_MHz": 1.7, "highest_NQR_line_MHz": 0.364}, "Cu": {"Vzz_1e21_V_per_m2": 0.061, "asymmetry": 0.0, "Vzz_axis": "along c", "isotope": "63Cu", "quadrupole_coupling_size_MHz": 0.322, "highest_NQR_line_MHz": 0.161}, "F": {"Vzz_1e21_V_per_m2": 12.5, "asymmetry": 0.13}}}, "ground_state": {"method": "r²SCAN", "program": "dft", "energy_above_hull_meV_per_atom": 79, "magnetic_order": "antiferromagnetic"}, "notes_on_the_results": {"notes": ["By Löwdin's projections, Cu's d orbitals hold 8.75 electrons, and dxy + dx²−y² − (dxz + dyz)/2 − dz² is +0.01, with z along the axis of Vzz. These counts move charge from anions to cations, so they compare only between sites with like neighbours, and to about 0.03 electron. A positive imbalance makes Vzz more positive, but uneven p orbitals, which aren't counted, often outweigh it.", "The remaining notes are on the crystal's structure and ground state.", "Without a U, the gap in r²SCAN of a compound with moments on an open d shell can be several times too narrow."]}, "run_times": {"this_property": ["r²SCAN single point with electric field gradients (16 atoms, 196 k-points, spin-polarised): 20 s on 16 vCPUs (AMD EPYC).", "r²SCAN single point (16 atoms, 196 k-points, spin-polarised): 42 s on 16 vCPUs (Intel Xeon).", "Together these used 17 vCPU-minutes."]}}